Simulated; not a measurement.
{"formula": "BiNiTaO6", "space_group": "P4_2nm", "property": "altermagnetism and spin splitting", "method": {"name": "r²SCAN+U (U = 2.4 eV on Ni)", "program": "dft", "known_error": "Its classing of a given order agreed with a second analysis for all 137 antiferromagnets in our tests, so it is as sure as the calculated order and structure."}, "notes": ["These values belong to the calculated collinear order, which may well not be the real one, and another order would have others.", "In the calculated order, spins are opposed in half of the Ni–Ni pairs at 4.78 Å and in half at 5.80 Å. The real crystal's pattern can be another.", "The values leave out spin–orbit coupling.", "The remaining notes are on the crystal's structure and ground state.", "In our tests on oxides of divalent Mn or Ni, the gap in r²SCAN with a U was mostly too narrow, by up to 1.8 eV.", "r²SCAN+U can choose the wrong magnetic order, or give one to a crystal that really has none."], "structure": {"cell": {"a": 4.785, "c": 9.419}, "sites": [["Bi", "2a", 0, 0, 0], ["Ni", "2a", 0, 0, 0.3305], ["Ta", "2a", 0, 0, 0.6623], ["O", "4c", 0.1908, 0.1908, 0.5063], ["O", "4c", 0.1938, 0.1938, 0.8244], ["O", "4c", 0.2036, 0.2036, 0.1674]], "relaxed_in": "r²SCAN+U (U = 2.4 eV on Ni)", "starting_structure": "a calculated one from the Alexandria database"}, "values": {"is_altermagnet": false, "largest_spin_moment_within_a_sphere_μB": 1.71, "best_other_order_less_best_altermagnet_meV_per_magnetic_atom": -3.6}, "ground_state": {"method": "r²SCAN+U", "program": "dft", "energy_above_hull_meV_per_atom": 60, "magnetic_order": "antiferromagnetic"}, "notes_on_the_results": {"notes": ["It isn't an altermagnet, since a translation takes one spin's atoms to the other's, which makes the two spins' bands the same at every k-point. Of the orders that were searched, the best altermagnet lies 3.6 meV per Ni higher."]}}